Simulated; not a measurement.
{"material": "A free film of tetragonal (P4₂/nmc) Hf0.5Zr0.5O2 with (001) faces, 6 layers of cations thick, at its crystal's own lattice, with 4 × (H2O taken up) on each face of the cell", "series": ["A free film of tetragonal (P4₂/nmc) Hf0.5Zr0.5O2 with (001) faces, 6 layers of cations thick, at its crystal's own lattice, with both faces ended alike. What changes is the ending.", "A free film of a compound in the phase tetragonal (P4₂/nmc) with (001) faces, 6 layers of cations thick, at its crystal's own lattice, with 4 × (H2O taken up) on each face of the cell. What changes is the compound.", "A free film of Hf0.5Zr0.5O2 with faces that come from the fluorite cube's {100}, 6 layers of cations thick, at its crystal's own lattice, with 4 × (H2O taken up) on each face of the cell. What changes is the phase and its face.", "A free film of tetragonal (P4₂/nmc) Hf0.5Zr0.5O2 with (001) faces, 6 layers of cations thick, at its crystal's own lattice, with n × (H2O taken up) on each face of the cell. What changes is the number n."], "method": "Plane-wave PAW DFT in VASP 6.6.1, with static nuclei and a 600 eV cutoff, on a neutral periodic film of Zr6Hf6O32H16 with 14 Å of vacuum and a dipole correction. It was cut from the crystal's r²SCAN+rVV10 structure (indexed on a cell of 3.580, 3.580 and 5.181 Å at 90.0°, 90.0° and 90.0°), with a face of 5.063 × 5.063 Å at 90.0°. Hf and Zr fill alternate planes, which cross the film. Energies are on a 2×2 k-mesh that is shifted off Γ. Levels are on a 2×2 one with Γ, which can miss a band's edge, and so are HSE06's energies, as differences from r²SCAN+rVV10's. One-shot HSE06 is HSE06's energy and levels on r²SCAN+rVV10's orbitals, without self-consistency. There is no vibrational energy, substrate or electrode. The learned potential PET-MAD, with an electrostatic term of ours, relaxed 723 arrangements of a face on 1 cut of the crystal, with the inside held, and then 83 whole films. It also relaxed 9 starts made from the forms that like films take at another thickness or strain, in a smaller cell or in a like compound, or from its own with Hf and Zr exchanged. This film comes from such a start. With steps from PET-MAD, r²SCAN+rVV10 relaxed 10 structures, and this is the lowest that keeps the phase. The others ended +0.00, +0.00, -0.57, -0.90, -0.91, -0.91, -0.94, -0.99 and -1.10 eV from it. One that only DFT keeps may have little or no barrier against leaving its phase. No larger cell was searched, and no other phase unless this film or a like one fell into it. Every atom was free, with no symmetry. The other functionals' values are single points on that structure and on its crystal's. By our own marks, a film keeps its phase if at most a twentieth of its middle layers' bonds break, as few are new, and as vectors they lie within 0.3 Å of the crystal's on average, and keep 40% of the differences between their lengths. A bond that moves by over 1.2 Å counts as broken.", "known_errors": ["r²SCAN+rVV10's adsorption energies of water, with no vibrations, against 10 heats measured on oxides' powders: 39% off on average (our mark is 25%), and 10 are too large in size; the changes between them are 59% off (mark 50%), and 26 of 33 go the right way. This missed our marks.", "r²SCAN+rVV10's adsorption energies of water and ammonia, with no vibrations, against 6 from thermal desorption off single faces of TiO2 and MgO: 24% off on average (our mark is 25%), and 5 are too large in size; the changes between them are 40% off (mark 50%), and 6 of 6 go the right way. This met our marks.", "r²SCAN+rVV10's surface energies with water, against 7 measured on powders: 62% off on average (our mark is 25%), and 0 are too large in size; the changes between them are 92% off (mark 50%), and 13 of 17 go the right way. This missed our marks.", "The crystals' ionisation energies in HSE06, one-shot or self-consistent, against 9 from photoemission on oxides and GaN: 7% off on average (our mark is 10%), and 3 are too large in size; the changes between them are 71% off (mark 50%), and 24 of 27 go the right way. This missed our marks.", "A search with twice the effort, from another seed, found a lower form, by over 0.02 J/m², in 3 of 34 films with an ending or moved ions that keep their phase. The largest gain was 0.09 J/m², or 8% of their mean surface energy.", "The records give the forms so found, but a film with no such start may have missed as much.", "With hydrogen on the faces, the levels depend on which of several nearly tied arrangements is lowest. In 33 of our first 94 watered films with several forms, those within 0.1 eV of each other differed by over 0.5 eV in the vacuum's step, and by up to 1.9 eV, or 30% of an ionisation energy.", "In PBEsol, Quantum ESPRESSO's energies for each area differ from VASP's by 1.1% on average, in 82 of our bare films.", "On average over the 306 of our bare Hf0.5Zr0.5O2 films that had both, one-shot HSE06 differs from self-consistent HSE06 by 0.2% in the energy for each area, +0.05 eV (+0.6%) in the ionisation energy and +0.13 eV (+2.4%) in the gap."], "doubts": ["Some of these results are doubtful; see the notes after them."], "thickness_at_the_crystal's_density_nm": 1.55, "r²SCAN+rVV10_phase": "Of the 48 bonds that its middle has as cut, it has broken 0, and it has made 0 new. As vectors they lie 0.02 Å from the crystal's, and have 99% of the differences between their lengths. The coordination there is 6.7. So it keeps its phase. It is only metastable, as another film that was found lies 1.10 eV a cell (91 meV per cation) lower in r²SCAN+rVV10, at the same lattice. Of the 48 bonds that that one's middle has as cut, it has broken 6, and it has made 0 new. As vectors they lie 0.52 Å from the crystal's, and have 122% of the differences between their lengths. The coordination there is 6.8. So it has left its phase, as it was cut. Of the compound's crystals that we calculated, each turned and strained to fit, the nearest to its middle is polar orthorhombic (Pca2₁), with the atoms a root-mean-square 0.03 Å off, and the next is non-polar orthorhombic (Pbcn), at 0.39 Å.", "energies": {"about": "The film's energy over that of its crystal and the gases, for the area of its two faces, so it's their mean. The cell takes up 8 H2O, as free molecules at 0 K.", "surface_energy_J_per_m2": {"r²SCAN+rVV10": -0.901, "r²SCAN": -0.783, "PBEsol": -0.989, "LDA": -1.763, "one-shot HSE06": -0.46, "HSE06": -0.474}, "the_compound's_usual_phase": "monoclinic (P2₁/c)", "the_film's_energy_over_that_phase's_crystal_and_the_gases_meV_per_cation": {"r²SCAN+rVV10": -145.8, "r²SCAN": -95.1, "PBEsol": -157.1, "LDA": -385.5, "one-shot HSE06": 3.0, "HSE06": -2.1}, "its_own_crystal's_part_of_that_meV_per_cation": {"r²SCAN+rVV10": 94.5, "r²SCAN": 113.7, "PBEsol": 106.7, "LDA": 84.5, "one-shot HSE06": 125.5, "HSE06": 124.3}, "coverage": "15.60 × (H2O taken up) per nm²", "energy_of_the_change_from_the_bare_film_eV": {"for": "each (H2O taken up)", "r²SCAN+rVV10": -1.041, "r²SCAN": -0.884, "PBEsol": -0.954, "LDA": -1.387, "one-shot HSE06": -0.703, "HSE06": -0.709, "methods_agree_on_the_sign": "yes"}}, "r²SCAN+rVV10_stress": {"about": "The film's stress beyond its crystal's, as the mean of its two faces. It's positive where a face would shrink, and x is along the cell's first axis.", "surface_stress_N_per_m": {"xx": -0.98, "yy": -1.07, "xy": -1.38}}, "levels_eV": {"the_top's_vacuum_over_the_bottom's": {"r²SCAN+rVV10": -0.08, "r²SCAN": -0.08, "PBEsol": -0.08, "LDA": -0.08, "HSE06": -0.08}, "about_the_edges": "Against the vacuum beside each face. The film's own edges are its last filled and first empty levels, wherever in the film they lie. The crystal's edges are those of the bulk, placed by the mean potential at the middle layers' cations, so they leave out surface states and confinement.", "the_film's_own_edges": {"r²SCAN+rVV10": {"top": {"ionisation_energy": 7.4, "electron_affinity": 2.64}, "bottom": {"ionisation_energy": 7.49, "electron_affinity": 2.73}, "gap": 4.76}, "one-shot HSE06": {"top": {"ionisation_energy": 8.16, "electron_affinity": 2.12}, "bottom": {"ionisation_energy": 8.24, "electron_affinity": 2.21}, "gap": 6.04}, "HSE06": {"top": {"ionisation_energy": 8.16, "electron_affinity": 2.23}, "bottom": {"ionisation_energy": 8.25, "electron_affinity": 2.32}, "gap": 5.93}}, "the_crystal's_edges": {"r²SCAN+rVV10": {"top": {"ionisation_energy": 7.5, "electron_affinity": 2.69}, "bottom": {"ionisation_energy": 7.59, "electron_affinity": 2.78}, "gap": 4.81}, "one-shot HSE06": {"top": {"ionisation_energy": 8.21, "electron_affinity": 2.18}, "bottom": {"ionisation_energy": 8.3, "electron_affinity": 2.26}, "gap": 6.03}, "HSE06": {"top": {"ionisation_energy": 8.24, "electron_affinity": 2.3}, "bottom": {"ionisation_energy": 8.32, "electron_affinity": 2.38}, "gap": 5.94}}, "change_in_the_crystal's_ionisation_energy_from_the_bare_film_as_the_faces'_mean": {"r²SCAN+rVV10": -0.68, "one-shot HSE06": -0.67, "HSE06": -0.66, "methods_agree_on_the_sign": "yes"}}, "r²SCAN+rVV10_structure": {"about": "Coordinations are Hoppe's effective ones, with their weighted bond lengths. An anion's charge is Bader's, with its hydrogens'. A face's anions are those down to 1.2 Å under its outer layer of cations.", "space_group_within_0.05_A": "P1", "its_cut_leaves_two_like_faces": true, "the_crystal": {"coordination": 6.7, "bond_A": 2.15, "bader_charge_e": 2.68, "anions": ["8 O on 4 cations at 2.22 Å, -1.34 e"]}, "layers_of_cations_from_the_top": {"coordination": [6.7, 6.7, 6.7, 6.7, 6.7, 6.6], "bond_A": [2.155, 2.15, 2.15, 2.15, 2.15, 2.153], "bader_charge_e": [2.67, 2.68, 2.68, 2.68, 2.68, 2.67]}, "spacings_between_them_A": [2.584, 2.591, 2.59, 2.591, 2.586], "their_changes_from_the_crystal's_percent": [-0.2, 0.0, 0.0, 0.0, -0.2], "each_face's_anions_and_any_foreign_ones_inside": {"top": ["1 O on 2 cations at 2.03 Å, -1.27 e", "2 O on 4 cations at 2.22 Å, -1.33 e", "2 OH on 2 cations at 2.24 Å, -0.70 e", "2 OH2 on 0 cations, -0.00 e", "1 OH2 on 2 cations at 2.44 Å, -0.02 e"], "bottom": ["1 O on 2 cations at 2.02 Å, -1.27 e", "2 O on 4 cations at 2.22 Å, -1.33 e", "2 OH on 2 cations at 2.24 Å, -0.70 e", "2 OH2 on 0 cations, -0.00 e", "1 OH2 on 2 cations at 2.45 Å, -0.02 e"]}, "cell_A": [[5.063, 0.0, 0.0], [0.0, 5.063, 0.0], [0.0, 0.0, 34.9]], "fractional_positions": {"H": "0.0297 0.5649 0.7993; 0.9678 0.0535 0.7946; 0.1481 0.7160 0.7652; 0.8499 0.2494 0.7636; 0.2210 0.1991 0.7542; 0.7420 0.7635 0.7502; 0.4574 0.0212 0.7328; 0.0303 0.5299 0.7140; 0.0264 0.0303 0.2862; 0.5207 0.4573 0.2670; 0.2517 0.7335 0.2499; 0.7015 0.2238 0.2456; 0.7468 0.8493 0.2366; 0.2135 0.1526 0.2351; 0.5511 0.9703 0.2058; 0.0646 0.0364 0.2007", "O": "0.0714 0.7432 0.7906; 0.9599 0.2399 0.7867; 0.3098 0.1605 0.7295; 0.6696 0.8202 0.7258; 0.1704 0.6713 0.7137; 0.8110 0.3092 0.7129; 0.2505 0.2547 0.6567; 0.7518 0.7451 0.6547; 0.2479 0.7589 0.6414; 0.7542 0.2426 0.6410; 0.2466 0.2527 0.5819; 0.7528 0.7467 0.5814; 0.2498 0.7521 0.5671; 0.7487 0.2467 0.5668; 0.2478 0.2476 0.5075; 0.7505 0.7535 0.5073; 0.2485 0.7476 0.4929; 0.7497 0.2536 0.4925; 0.7498 0.7467 0.4333; 0.2488 0.2534 0.4331; 0.2474 0.7541 0.4188; 0.7514 0.2465 0.4182; 0.7453 0.7509 0.3591; 0.2531 0.2512 0.3588; 0.2437 0.7503 0.3454; 0.7525 0.2519 0.3433; 0.8067 0.8077 0.2872; 0.1656 0.1721 0.2865; 0.3108 0.6634 0.2742; 0.6631 0.3136 0.2703; 0.7380 0.9593 0.2135; 0.2419 0.0819 0.2094", "Zr": "0.5135 0.4982 0.6862; 0.4985 0.9990 0.6107; 0.5006 0.4995 0.5370; 0.4996 0.9990 0.4629; 0.4979 0.4981 0.3894; 0.5047 0.9878 0.3152", "Hf": "0.9890 0.0049 0.6847; 0.0031 0.5035 0.6122; 0.9992 0.9998 0.5373; 0.9997 0.5013 0.4630; 0.0020 0.0024 0.3881; 0.9983 0.5119 0.3141"}}, "notes_on_the_results": {"doubts": ["Any faces with which it leaves its phase are passed over, so its faces needn't be those that it has at other thicknesses.", "The bare film that its change counts from is only metastable, 0.13 J/m² over one that has left the phase, in r²SCAN+rVV10.", "No barrier towards the lower film was calculated, so this one may only rest on a shoulder on the way there.", "Some of its molecules are on no cation, and can turn at little cost, so its levels and the vacuum's step are those of just one of many nearly tied arrangements."]}, "run_times": ["a crystal's r²SCAN+rVV10 relaxation in VASP, with steps from PET-MAD, 6 runs (12 to 24 atoms): 246 to 776 s each on 16 vCPUs (AMD EPYC, Intel Xeon).", "a search of the faces with the learned potential PET-MAD, 5 runs (36 to 60 atoms): 181 to 737 s each on 16 vCPUs (AMD EPYC, Intel Xeon).", "a film's r²SCAN+rVV10 relaxation in VASP, with steps from PET-MAD, 13 runs (36 to 60 atoms): 423 to 2,143 s each on 16 vCPUs (AMD EPYC, Intel Xeon).", "relaxations with the learned potential PET-MAD, 6 runs (36 to 60 atoms): 46 to 142 s each on 8 vCPUs (AMD EPYC, Intel Xeon).", "a film's single points in VASP, in r²SCAN+rVV10, r²SCAN, PBEsol and the LDA, with Bader's charges by critic2, 2 runs (36 to 60 atoms): 443 to 790 s each on 16 vCPUs (AMD EPYC, Intel Xeon).", "a film's one-shot HSE06 single point in VASP, after one in r²SCAN+rVV10, 2 runs (36 to 60 atoms): 294 to 601 s each on 16 vCPUs (Intel Xeon).", "a film's HSE06 single point in VASP, after one in r²SCAN+rVV10, 2 runs (36 to 60 atoms): 1,664 to 3,567 s each on 32 vCPUs (AMD EPYC, Intel Xeon).", "a crystal's single points in VASP, in r²SCAN+rVV10, r²SCAN, PBEsol and the LDA, with Bader's charges by critic2 (12 atoms): 248 s on 8 vCPUs (AMD EPYC).", "a crystal's one-shot HSE06 single point in VASP, after one in r²SCAN+rVV10, 3 runs (12 atoms): 81 to 210 s each on 8 vCPUs (AMD EPYC, Intel Xeon).", "a crystal's HSE06 single point in VASP, after one in r²SCAN+rVV10 (12 atoms): 675 s on 16 vCPUs (Intel Xeon).", "a crystal's single points in VASP, in r²SCAN+rVV10, r²SCAN, PBEsol and the LDA, with Bader's charges by critic2, 2 runs (12 atoms): 173 to 322 s each on 16 vCPUs (AMD EPYC).", "a crystal's HSE06 single point in VASP, after one in r²SCAN+rVV10, 2 runs (12 atoms): 929 to 1,225 s each on 32 vCPUs (AMD EPYC).", "a molecule's r²SCAN+rVV10 relaxation in VASP, and its single points in the other functionals (3 atoms): 457 s on 16 vCPUs (AMD EPYC)."]}